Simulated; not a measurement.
{"formula": "Zr3N4", "space_group": "I-43d", "property": "relaxed structure and ground state", "method": {"name": "MS2", "program": "VASP 6.6.1", "in_general": "The crystal is relaxed with density functional theory in VASP, a plane-wave PAW code, using MS2, a meta-GGA functional, with spin. DFT starts from a learned potential's guess (PET-MAD or PET-OMat) where that lies near the starting structure, and from the starting structure too where the guess goes far. A few collinear magnetic orders are tried wherever a moment survives, and the relaxation keeps the starting symmetry unless such an order lowers it. All this is at 0 K, for perfectly ordered crystals, without zero-point energy, spin–orbit coupling, a Hubbard U or long-range dispersion forces. VASP gives the energies, forces and stresses, and our own optimiser moves the atoms and the cell, with the stress corrected for the finite cutoff. In our tests, runs on one structure settled in states up to 0.17 eV per atom apart, and volumes were up to 8% too small."}, "structure": {"cell": {"a": 6.74}, "sites": [["Zr", "12a", 0.375, 0, 0.25], ["N", "16c", 0.069, 0.069, 0.069]], "relaxed_in": "MS2", "starting_structure": "a measured one from the Crystallography Open Database", "before_relaxation": {"space_group": "I-43d", "cell": {"a": 6.74}, "sites": [["Zr", "12a", 0.375, 0, 0.25], ["N", "16c", 0.063, 0.063, 0.063]]}}, "values": {"volume_Å3_per_atom": 10.94, "density_g_per_cm3": 7.15, "formation_energy_eV_per_atom": -1.632, "band_gap_eV": 0.95, "least_direct_gap_eV": 0.95, "magnetic_order": "none"}, "measured": ["Measured at an unlisted temperature: a = 6.740 Å (Zerr et al., Nature Materials, 2003; COD 1533301). That crystal was made under high pressure. The relaxed volume is the same. In the measured cell, the relaxed fractional coordinates put every atom within 0.07 Å of its measured place."], "notes_on_the_results": {"notes": ["Relaxed Zr₃N₄: space group I-43d, 14 atoms in the primitive cell, 10.94 Å³ per atom, 7.15 g/cm³", "Neighbours: Zr has 8 N (4 at 2.23 and 4 at 2.44 Å) and 12 Zr (8 at 3.15 and 4 at 3.77 Å). N has 6 Zr (3 at 2.23 and 3 at 2.44 Å).", "Formation energy: −1.632 eV per atom, from hcp Zr (space group P6_3/mmc) and N₂ molecules.", "Magnetism: no moments survive from a start with parallel spins.", "Band gap (MS2): 0.95 eV, direct, at Γ."]}, "run_times": {"this_calculation": ["VASP, MS2 single point, 3 runs (14 atoms): from 2.5 min (3×3×3 k-mesh, spin-polarised, light settings) to 3.0 min (6×6×6 k-mesh) on 4 vCPUs (AMD EPYC), summing to 8.3 min.", "The learned potential PET-OMat, finite-difference Hessian to precondition DFT's relaxation (14 atoms): 6 s on 4 vCPUs (Intel Xeon).", "VASP, MS2 relaxation (14 atoms, 4×4×4 k-mesh, 4 steps): 7.8 min on 4 vCPUs (AMD EPYC).", "VASP, MS2 single point with band energies (14 atoms, 5×5×5 k-mesh, bands at 49 k-points): 8.4 min on 4 vCPUs (AMD EPYC).", "Together these used 99 vCPU-minutes."]}}